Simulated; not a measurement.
{"formula": "SnGeS3", "space_group": "P2_1/c", "property": "point defect", "of": {"defect": "In on Sn's site"}, "method": {"name": "DD-RSH-CAM supercell at one k-point, with the atoms held where r²SCAN+rVV10 left them after a search in PBEsol, and corrected for its size", "program": "VASP 6.6.1, with our DFT code for the band gap and the permittivities, and pydefect 0.10.1 for the correction", "known_error": "Seventeen donors' levels were 0.19 eV from measured ones on average, but the six deeper than 0.1 eV were 0.4 off and the worst 1.7."}, "notes": ["Charges from +1 to −1 were calculated, in a supercell of 60 atoms whose images lie 10.1 Å apart. There, at one mean-value k-point, away from Γ, VASP relaxed nine defect structures with PBEsol, and then, with r²SCAN+rVV10, the best at each charge that the defect held. A relaxation stops, often at its first step in the second functional, once it is predicted to gain under 4 meV more in the first or 8 meV in the second, and that gain is counted. One that runs out of steps may have up to 50 meV left. The size correction (after Kumagai and Oba) uses a static permittivity of 9 to 57 by axis.", "VASP then ran DD-RSH-CAM on four of the defect's structures and on the perfect cell, with the atoms held. Those are the states that were stable in r²SCAN or might become so, and the hybrid hasn't tested any other charge. The valence-band top is the perfect cell's highest level, moved by r²SCAN's step from its k-point to the true top, and the gap of 2.5 eV is DD-RSH-CAM's by our DFT code. These values leave out spin–orbit coupling, which hardly changes the ground state's gap. DD-RSH-CAM's share of exact exchange falls from 100% at short range to 14% at long range, which is the inverse of the crystal's electronic permittivity, and is half way between at 0.4 Å.", "Only the nearest neighbours are listed, so longer bonds may be left out.", "The remaining notes are on the crystal's structure and ground state.", "The gap in r²SCAN+rVV10 is typically 20 to 30% too narrow, by our tests."], "caution": "The crystal's structure or ground state is in some doubt; see the notes after the results.", "values": {"host_band_gap_eV": 2.45, "stable_charges": [1, -1], "further_charges_may_be_stable": true, "transition_levels": [{"charges": "+1/-1", "above_valence_band_eV": 1.07, "below_conduction_band_eV": 1.38}]}, "structure": {"cell": {"a": 7.312, "b": 10.14, "c": 6.849, "beta": 105.2}, "sites": [["Sn", "4e", 0.1234, 0.0802, 0.2743], ["Ge", "4e", 0.3177, 0.7093, 0.4966], ["S", "4e", 0.0529, 0.6769, 0.9196], ["S", "4e", 0.2225, 0.5054, 0.415], ["S", "4e", 0.4907, 0.2159, 0.6873]], "relaxed_in": "r²SCAN+rVV10", "starting_structure": "a measured one from the Crystallography Open Database"}, "ground_state": {"method": "r²SCAN+rVV10", "program": "our DFT code", "energy_above_hull_meV_per_atom": 0, "magnetic_order": "none"}, "notes_on_the_results": {"notes": ["As the Fermi level rises through the gap, the defect's charge goes from +1 to −1. (+1/−1) lies 1.07 eV above the valence-band top and 1.38 eV below the conduction-band bottom. It takes more than one electron at once, but there the charge 0 lies 0.05 eV higher, so near that a negative U isn't shown.", "Counting from the valence-band top, the study from r²SCAN+rVV10's energies, in HSE06's gap of 2.2 eV, has (+1/0) at 0.76 eV; (0/−1) at 0.87 eV. That puts (+1/0) 1.40 eV and (0/−1) 1.30 eV below HSE06's conduction-band bottom. That study's energy at a charge of 0 isn't plain r²SCAN's, whose self-interaction tends to spread a carrier. The trapped hole's energy is taken from its orbital, as calculated in the same structure without that carrier.", "At a charge of −1, it has 7 S at 2.94 to 3.42 Å, where Sn had 6 S at 2.63 to 3.56 Å, and lies 0.3 Å off the site. At a charge of +1, it has 5 S at 2.48 to 2.78 Å, where Sn had 5 S at 2.63 to 2.93 Å, and lies 0.6 Å off the site.", "With self-interaction taken out, the study in r²SCAN traps a hole 0.87 eV from the valence-band top, at a charge of 0. Methods can differ by half an eV or more on such a carrier, even on one structure.", "The remaining notes are on the crystal's structure and ground state.", "Learned potentials relaxed some other structures of this formula and put them higher, and DFT didn't calculate them, so one may still be lower."]}, "run_times": {"this_property": ["Our DFT code, r²SCAN DFPT permittivity and Born charges with their ground state (20 atoms, 32 k-points, further k-points of its own for the field's response): 51 s on 16 vCPUs (AMD EPYC).", "Our DFT code, RPA@r²SCAN dielectric matrix at one q-point with its ground state (20 atoms, 2 k-points, 2,044 empty bands, 150 eV screening cutoff): 61 s on 16 vCPUs (AMD EPYC).", "Our DFT code, DD-RSH-CAM single point (20 atoms, 24 k-points): 50 s on 32 vCPUs (AMD EPYC).", "Our DFT code, DD-RSH-CAM's screened stand-in single point with band energies (20 atoms, 24 k-points, bands at 2 k-points): 2.9 min on 32 vCPUs (AMD EPYC).", "Our DFT code, r²SCAN single point (20 atoms, 20 k-points): 8 s on 4 vCPUs (AMD EPYC).", "Our DFT code, r²SCAN single point (20 atoms, 90 k-points): 15 s on 16 vCPUs (AMD EPYC).", "Our DFT code, r²SCAN single point with band energies, 2 runs (20 atoms, 20 k-points): 9 s (bands at 30 k-points) and 16 s (bands at 78 k-points) on 16 vCPUs (AMD EPYC).", "Our DFT code, r²SCAN single point with band energies (20 atoms, 20 k-points, bands at 10 k-points): 10 s on 4 vCPUs (AMD EPYC).", "Our DFT code, HSE06 single point with band energies (20 atoms, 24 k-points, bands at 2 k-points): 2.1 min on 32 vCPUs (AMD EPYC).", "Our DFT code, r²SCAN single point with band energies (20 atoms, 40 k-points, bands at 4 k-points): 20 s on 4 vCPUs (AMD EPYC).", "Our DFT code, r²SCAN DFPT Γ-point phonons, permittivity and Born charges with their ground state (20 atoms, 32 k-points, further k-points of its own for the field's response): 88 s on 16 vCPUs (AMD EPYC).", "Our DFT code, r²SCAN DFPT Γ-point phonons with their ground state (20 atoms, 120 k-points): 2.5 min on 16 vCPUs (AMD EPYC).", "pydefect, finite-size charge corrections, 17 runs: 2 to 4 s each on 4 vCPUs (AMD EPYC), summing to 49 s.", "Its runs, timed or not, include those on the perfect crystal, and the semilocal search for the defect's structures."]}}